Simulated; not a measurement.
{"formula": "Li2SnSe3", "space_group": "Cc", "property": "electric field gradients and quadrupole couplings", "method": {"name": "r²SCAN+rVV10", "program": "dft", "known_error": "In our tests on 74 crystals, 83 quadrupole couplings of various elements lay typically 10% from the measured ones, and within 25% four times in five, though small ones can be far off."}, "notes": ["The gradients are for atoms at rest. Vzz is the tensor's principal value of largest size. A coupling is the size of eQVzz/h, for the isotope's tabulated quadrupole moment Q (Stone, IAEA, INDC(NDS)-0833, 2021). A site's number counts its element's sites in the structure's order.", "Spin–orbit coupling is left out, which can move the gradients at and beside Sn. In our tests it moved some heavy elements' by next to nothing, and Bi's in Bi₂Se₃ by over half.", "The remaining notes are on the crystal's structure and ground state.", "The gap in r²SCAN+rVV10 is typically 20 to 30% too narrow, by our tests."], "structure": {"cell": {"a": 12.522, "b": 7.21, "c": 7.826, "beta": 120.98}, "sites": [["Li", "4a", 0, 0.0658, 0], ["Li", "4a", 0.1739, 0.4123, 0.5264], ["Sn", "4a", 0.3172, 0.0852, -0.0068], ["Se", "4a", 0.1235, 0.0972, 0.3746], ["Se", "4a", 0.2921, 0.4174, 0.897], ["Se", "4a", 0.4575, 0.0797, 0.3828]], "relaxed_in": "r²SCAN+rVV10", "starting_structure": "a measured one from the Crystallography Open Database"}, "values": {"sites": {"Li1": {"Vzz_1e21_V_per_m2": 0.066, "asymmetry": 0.49, "Vzz_axis": "towards a neighbouring Se", "isotope": "7Li", "quadrupole_coupling_size_MHz": 0.064, "highest_NQR_line_MHz": 0.033}, "Li2": {"Vzz_1e21_V_per_m2": 0.075, "asymmetry": 0.27, "Vzz_axis": "at 69° to its shortest bond (to Se)", "isotope": "7Li", "quadrupole_coupling_size_MHz": 0.073, "highest_NQR_line_MHz": 0.037}, "Sn": {"Vzz_1e21_V_per_m2": -13.0, "asymmetry": 0.63}, "Se1": {"Vzz_1e21_V_per_m2": 38.8, "asymmetry": 0.03}, "Se2": {"Vzz_1e21_V_per_m2": 38.5, "asymmetry": 0.06}, "Se3": {"Vzz_1e21_V_per_m2": -31.4, "asymmetry": 0.57}}}, "ground_state": {"method": "r²SCAN+rVV10", "program": "dft", "energy_above_hull_meV_per_atom": 0, "magnetic_order": "none"}, "run_times": {"this_property": ["r²SCAN+rVV10 single point with electric field gradients (12 atoms, 5×5×5 k-mesh): 14 s on 16 vCPUs (AMD EPYC)."]}}